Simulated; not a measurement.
{"formula": "SnP2O7", "space_group": "P-1", "property": "effective masses", "method": {"name": "r²SCAN without spin–orbit coupling or phonons, as the bare bands' conductivity masses, averaged over each edge's carriers at 300 K", "program": "The DFT code and BoltzTraP2 26.3.1", "known_error": "We have no test on bands as narrow as its holes', whose masses depend strongly on the functional, and whose real carriers often hop as small polarons, while in our tests the electrons' masses of 12 semiconductors were 8% off HSE06's."}, "notes": ["A carrier's mass is the harmonic mean over directions.", "The distance to the next band is the least at one k-point, among the states within 0.1 eV of the edge.", "Coordinates of k are in the reciprocal axes of the conventional cell.", "The remaining notes are on the crystal's structure and ground state.", "The gap in r²SCAN is typically 20 to 30% too narrow, by our tests."], "structure": {"cell": {"a": 5.116, "b": 6.764, "c": 8.415, "alpha": 68.66, "beta": 88.81, "gamma": 88.8}, "sites": [["Sn", "2i", 0.2419, 0.2104, 0.2312], ["P", "2i", 0.2474, 0.1161, 0.6636], ["P", "2i", 0.2768, 0.4512, 0.8127], ["O", "2i", 0.0356, 0.9407, 0.2842], ["O", "2i", 0.0958, 0.6414, 0.7396], ["O", "2i", 0.1765, 0.2867, 0.9781], ["O", "2i", 0.2857, 0.344, 0.6733], ["O", "2i", 0.3099, 0.1494, 0.4804], ["O", "2i", 0.4372, 0.9623, 0.7866], ["O", "2i", 0.4439, 0.4843, 0.1746]], "relaxed_in": "r²SCAN", "starting_structure": "a calculated one from the Materials Project"}, "values": {"electron_mass_mₑ": 0.69, "electron_masses_by_direction_mₑ": {"at 18° from [011]": 0.64, "at 14° from the normal to the bc plane": 0.69, "at 13° from [01−1]": 0.75}, "electron_density_of_states_mass_mₑ": 0.67, "effective_density_of_conduction_states_at_300_K_per_cm3": 1.4e+19, "conduction_bottom_at": "Γ", "distance_to_the_next_conduction_band_eV": 0.75, "hole_mass_mₑ": 8.3, "hole_masses_by_direction_mₑ": {"at 13° from b": 4.7, "at 13° from the normal to the bc plane": 11, "at 6° from the normal to the ab plane": 17}, "hole_density_of_states_mass_mₑ": 8.0, "effective_density_of_valence_states_at_300_K_per_cm3": 5.7e+20, "valence_top_at": "zone-boundary point k = (0, 0.5, 0)", "distance_to_the_next_valence_band_eV": 0.02}, "ground_state": {"method": "r²SCAN", "program": "dft", "energy_above_hull_meV_per_atom": 0, "magnetic_order": "none"}, "run_times": {"this_property": ["r²SCAN single point with band energies, 5 runs (20 atoms, 45 k-points): from 12 s (bands at 100 k-points) to 19 s (bands at 300 k-points) on 16 vCPUs (AMD EPYC), summing to 74 s.", "BoltzTraP2, band interpolation and Boltzmann transport (20 atoms, 7 bands, 581 irreducible k-points): 12 s on 4 vCPUs (AMD EPYC).", "Together these used 21 vCPU-minutes."]}}